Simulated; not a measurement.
{"formula": "CrBe2", "space_group": "P6_3/mmc", "property": "magnetic ground state among collinear orders", "method": {"name": "r²SCAN", "program": "dft", "known_error": "On insulators without a U in our tests, it told rightly whether a magnet has a net moment or is an antiferromagnet in 124 of 135, missed measured ordered moments by 0.4 μB on average, and gave an order to 9 of 22 that really have none. Its competing phases and elements may have used one too. Put on one zero, their energies agreed within 0.13 meV per atom in nine of ten, but about one magnetic run in fifty ended in another state."}, "notes": ["The moments are spins alone, and a site's is that within a sphere whose radius is about 0.4 of its atom's shortest bond.", "A real form can lie above another if it is made at high pressure or temperature. DFT can also misrank two forms, as r²SCAN puts rutile above anatase, and hcp Co above bcc.", "r²SCAN puts the magnetic metals Cr, Fe and Co too low in energy beside many of their compounds, so one that has been made can seem unstable, most of all where that element is among its competing phases.", "In an intermetallic compound, boride, carbide or silicide of a transition metal, the gap in r²SCAN can be too wide as well as too narrow."], "caution": "Some of these results are doubtful; see the notes after them.", "values": {"magnetic_order": "antiferromagnetic", "kind_of_order_is_decided_in_this_method": true, "net_moment_μB_per_formula_unit": 0.0, "site_moments_μB": {"Cr": [2.65, -2.65]}, "list_of_orders": [{"order": "the ground state's order (spins opposed in all of the Cr–Cr pairs at 2.63 Å and all at 2.65 Å)", "energy_meV_per_magnetic_atom": -492}, {"order": "spins opposed in none of the Cr–Cr pairs at 2.63 Å and all at 2.65 Å (2.1 μB on Cr)", "energy_meV_per_magnetic_atom": -125}, {"order": "no moments", "energy_meV_per_magnetic_atom": 0}]}, "structure": {"cell": {"a": 4.307, "c": 7.08}, "sites": [["Cr", "4f", "1/3", "2/3", 0.0646], ["Be", "2a", 0, 0, 0], ["Be", "6h", 0.8318, 0.6636, 0.25]], "relaxed_in": "r²SCAN", "starting_structure": "a calculated one from the Materials Project"}, "ground_state": {"method": "r²SCAN", "program": "dft", "energy_above_hull_meV_per_atom": 12}, "notes_on_the_results": {"notes": ["By their coarse meshes of k-points, the list's energies can be several meV off.", "The crystal lies 12 meV per atom above another structure of this formula, one from our own calculations in space group Fd-3m.", "Spins are opposed in all of the Cr–Cr pairs at 2.63 Å and in all at 2.65 Å. The spins form alternating (001) layers, 0.9 to 2.6 Å apart.", "This is the lowest state found from 24 collinear starts. The list's distances and energies, per Cr, are from rougher runs with fewer k-points, on one structure close to the final one. With the two compared states relaxed and with the full k-points, this state lies 369 meV per Cr below the state without moments. In the list, the states at −125 and 0 are metals."]}}